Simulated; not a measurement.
{"formula": "RbK2HgF6", "space_group": "P2_1/c", "property": "orbital make-up of the electronic states", "method": {"name": "r²SCAN, with Löwdin's projections of the states", "program": "our DFT code", "known_error": "In our tests on 61 crystals, our DFT code and VASP agreed within 0.05 eV on a centre and 1 point on a share nine times in ten, but another choice of orbitals often changes a share by 10 to 60% of itself, and typically moves a centre by 0.1 eV, or by 0.3 for an early metal's d and 0.7 for a metal's p."}, "notes": ["Our DFT code projects the states on free atoms' orbitals, made orthogonal by Löwdin's method, and our own script averages over energy, so counts and shares are approximate.", "A shell's centre is the mean energy of the middle 80% of its filled states, over all its element's atoms, and its marks are the means around their 10% and 90% points. Its count includes its share of the bonds, so a formally empty shell has one too.", "What a shell has below the lowest energy that is counted, as in the 2s bands of N, O and F, is left out, so its count can be short.", "The shares of the highest filled and the lowest empty state are means over any states that are degenerate with them. Those within 0.3 eV can differ, since a flatter band nearby can outweigh that state.", "The rest of the states lies in shells that aren't named, such as most elements' outer s, or in no orbital, as between the atoms. Most metals' empty p shells aren't projected on, so their neighbours' counts and shares take in part of that weight.", "These states are calculated without spin–orbit coupling, which would split Hg 5d and Rb 4p.", "The remaining notes are on the crystal's structure and ground state.", "r²SCAN can choose the wrong magnetic order, or give one to a crystal that really has none."], "caution": "The crystal's structure or ground state is in some doubt; see the notes after the results.", "values": {"filled_shells": {"Rb 4p": {"electrons_per_atom": 6.0, "centre_eV": -8.06, "lower_mark_eV": -8.2, "upper_mark_eV": -7.7}, "K 3p": {"electrons_per_atom": 6.0, "centre_eV": -10.66, "lower_mark_eV": -10.7, "upper_mark_eV": -10.6}, "Hg 5d": {"electrons_per_atom": 9.5, "centre_eV": -5.09, "lower_mark_eV": -6.3, "upper_mark_eV": -1.5}, "F 2p": {"electrons_per_atom": 5.7, "centre_eV": -2.09, "lower_mark_eV": -4.5, "upper_mark_eV": -0.7}}, "shares_within_0.3_eV_of_the_valence_band_top_percent": {"F 2p": 78, "Hg 5d": 19, "the rest": 2}, "shares_within_0.3_eV_of_the_conduction_band_bottom_percent": {"F 2p": 63, "Hg 5d": 35, "the rest": 2}, "shares_of_the_highest_filled_state_percent": {"F 2p": 78, "Hg 5d": 20, "the rest": 2}, "shares_of_the_lowest_empty_state_percent": {"F 2p": 63, "Hg 5d": 35, "the rest": 3}}, "structure": {"cell": {"a": 6.36, "b": 6.805, "c": 10.632, "beta": 123.36}, "sites": [["Rb", "2a", 0, 0, 0], ["K", "4e", 0.2083, 0.0512, 0.7339], ["Hg", "2d", 0.5, 0, 0.5], ["F", "4e", 0.1967, 0.1641, 0.4703], ["F", "4e", 0.2099, 0.7371, 0.3906], ["F", "4e", 0.4212, 0.0924, 0.2898]], "relaxed_in": "r²SCAN", "starting_structure": "a calculated one from the Alexandria database"}, "ground_state": {"method": "r²SCAN", "program": "our DFT code", "energy_above_hull_meV_per_atom": 14, "magnetic_order": "antiferromagnetic", "kind_of_order_is_decided_in_this_method": false}, "notes_on_the_results": {"notes": ["Energies are from the valence-band top, and states are counted down to −12 eV, or −17 for Rb 4p, K 3p and Hg 5d. A shell may have gaps between its marks, so its centre is a mean and needn't be a level. Weight in a distant band can pull a mark far out, and the centre too.", "The highest energy at which Rb 4p holds most of the states is −7.96 eV, and the next band begins 1.05 eV above that. The highest energy at which K 3p holds most of the states is −10.56 eV, and the next band begins 2.35 eV above that.", "The remaining notes are on the crystal's structure and ground state.", "The magnetic order is undecided, since the lowest states are too close to rank with confidence.", "The gap depends on the order: in r²SCAN and on the same k-points, another state, with a net moment of 1.0 μB per formula unit, has a gap that is 0.11 eV narrower.", "In r²SCAN, a gap as narrow as this crystal's is often half the real one, or less."]}, "run_times": {"this_property": ["Our DFT code, r²SCAN single point with density of states (40 atoms, 45 k-points, 288-point k-mesh for the density of states, spin-polarised): 20 min on 16 vCPUs (Intel Xeon)."]}}